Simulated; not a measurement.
{"formula": "CdGa4Sb4Se", "space_group": "R3m", "property": "relaxed structure and formation energy", "method": {"name": "r²SCAN+rVV10", "program": "dft", "known_error": "On compounds with a large volume per atom in our tests, it missed measured formation enthalpies by 0.06 eV per atom and volumes by 1.7% on average. Its competing phases and elements may have used one too. Put on one zero, their energies agreed within 0.13 meV per atom in nine of ten, but about one magnetic run in fifty ended in another state."}, "notes": ["A learned potential took the relaxation's first steps, and DFT finished it. No distortion of lower symmetry was looked for, except any that an order of spins or orbitals brings, so the crystal may be unstable against one.", "The values with spin–orbit coupling rest on a further run, with no atom moved. All the others leave it out.", "The hull is built from a list of measured and predicted phases of these elements, in the same method. Most of those were relaxed by a learned potential and then loosely by DFT, which in a few left the potential's cell as it was.", "A label such as Ga1 counts that element's sites, in the structure's order.", "Our list of phases has no other structure of this formula, so none was compared.", "Its two gaps alone don't show whether spin–orbit coupling has inverted the bands.", "With spin–orbit coupling a gap in r²SCAN+rVV10 is usually too narrow, unless the bands are inverted, so it needn't be nearer the real one than the gap without."], "caution": "Some of these results are doubtful; see the notes after them.", "values": {"formation_energy_eV_per_atom": -0.304, "energy_above_hull_meV_per_atom": 7, "cohesive_energy_eV_per_atom": 3.04, "band_gap_eV": 0.46, "gap_is_direct": true, "least_direct_gap_eV": 0.46, "density_g_per_cm3": 5.59, "volume_Å3_per_atom": 28.45, "magnetic_order": "none", "formation_energy_with_spin_orbit_eV_per_atom": -0.303, "band_gap_with_spin_orbit_eV": 0.25, "least_direct_gap_with_spin_orbit_eV": 0.25, "dimensions_of_bonding": 3, "is_polar": true, "nearest_neighbours_Å": {"Ga–Se": 2.44, "Ga–Sb": 2.63, "Cd–Se": 2.69}, "neighbours": {"Cd": "3 Se at 2.69 Å and 1 Sb at 2.77 Å [CdSe₃Sb tetrahedron]", "Ga1, Ga3 and Ga4": "4 Sb at 2.64 to 2.65 Å [tetrahedron]", "Ga2": "1 Se at 2.44 Å and 3 Sb at 2.63 Å [GaSeSb₃ tetrahedron]", "Sb1, Sb2 and Sb3": "4 Ga at 2.63 to 2.65 Å [tetrahedron]", "Sb4": "3 Ga at 2.64 Å and 1 Cd at 2.77 Å", "Se": "1 Ga at 2.44 Å and 3 Cd at 2.69 Å [SeGaCd₃ tetrahedron]"}, "lowest_mixture_of_other_formulas": [{"formula": "GaSb", "space_group": "F-43m", "share_of_atoms": 0.8, "formation_energy_eV_per_atom": -0.206, "structure_is_from": "the Materials Project"}, {"formula": "CdSe", "space_group": "P6_3mc", "share_of_atoms": 0.2, "formation_energy_eV_per_atom": -0.726, "structure_is_from": "the Materials Project"}], "energy_above_that_mixture_meV_per_atom": 7}, "structure": {"cell": {"a": 4.312, "c": 53.007}, "sites": [["Cd", "3a", 0, 0, 0], ["Ga", "3a", 0, 0, 0.1981], ["Ga", "3a", 0, 0, 0.3986], ["Ga", "3a", 0, 0, 0.5979], ["Ga", "3a", 0, 0, 0.7982], ["Sb", "3a", 0, 0, 0.1481], ["Sb", "3a", 0, 0, 0.5479], ["Sb", "3a", 0, 0, 0.7481], ["Sb", "3a", 0, 0, 0.9478], ["Se", "3a", 0, 0, 0.3526]], "relaxed_in": "r²SCAN+rVV10", "before_relaxation": {"source": "a calculated one, made by putting other elements into a structure from the Materials Project or the Crystallography Open Database and relaxing it with the learned potential PET-OMat", "space_group": "R3m", "cell": {"a": 4.388, "c": 54.055}, "sites": [["Cd", "3a", 0, 0, 0], ["Ga", "3a", 0, 0, 0.1982], ["Ga", "3a", 0, 0, 0.3984], ["Ga", "3a", 0, 0, 0.598], ["Ga", "3a", 0, 0, 0.7982], ["Sb", "3a", 0, 0, 0.1482], ["Sb", "3a", 0, 0, 0.548], ["Sb", "3a", 0, 0, 0.7481], ["Sb", "3a", 0, 0, 0.948], ["Se", "3a", 0, 0, 0.3524]]}}, "notes_on_the_results": {"notes": ["With a gap as narrow as this crystal's, r²SCAN+rVV10 can put the wrong valley lowest, as it does in Ge.", "Through its 3 Se, Cd shares corners with 6 Cd (Cd–Se–Cd 106°). That count leaves out Ga and Sb.", "The formation energy is relative to hcp Cd, α-Ga, rhombohedral Sb and trigonal Se.", "No moments survive from a start with parallel spins.", "The band gap is direct, at Γ.", "In r²SCAN+rVV10, a gap as narrow as this crystal's is often half the real one, or less."]}, "run_times": {"relaxation_and_ground_state": ["r²SCAN+rVV10 single point, 4 runs (10 atoms): from 12 s (49 k-points) to 19 s (200 k-points) on 4 vCPUs (Intel Xeon 6975P-C), summing to 64 s.", "r²SCAN+rVV10 relaxation (10 atoms, 100 k-points, 5 steps): 16 s on 4 vCPUs (AMD EPYC 9R45).", "r²SCAN+rVV10 single point with band energies, 2 runs (10 atoms, 100 k-points): 19 s (bands at 20 k-points) and 33 s (bands at 55 k-points) on 4 vCPUs (Intel Xeon 6975P-C).", "r²SCAN+rVV10+SOC single point with band energies (10 atoms, 49 k-points, bands at 8 k-points): 25 s on 4 vCPUs (AMD EPYC 9R45).", "r²SCAN+rVV10+SOC single point with band energies (10 atoms, 49 k-points, with a search for the band edges over many further k-points): 33 s on 16 vCPUs (AMD EPYC).", "Together these used 19 vCPU-minutes."]}}